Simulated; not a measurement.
{"formula": "Fe15Co", "space_group": "Pm-3m", "property": "orbital make-up of the electronic states", "method": {"name": "r²SCAN, with Löwdin's projections of the states", "program": "our DFT code", "known_error": "In our tests on 61 crystals, our DFT code and VASP agreed within 0.05 eV on a centre and 1 point on a share nine times in ten, but another choice of orbitals often changes a share by 10 to 60% of itself, and typically moves a centre by 0.1 eV, or by 0.3 for an early metal's d and 0.7 for a metal's p."}, "notes": ["Our DFT code projects the states on free atoms' orbitals, made orthogonal by Löwdin's method, and our own script averages over energy, so counts and shares are approximate.", "A shell's centre is the mean energy of the middle 80% of its filled states, over all its element's atoms, and its marks are the means around their 10% and 90% points. Its count includes its share of the bonds, so a formally empty shell has one too.", "Energies are from the Fermi level, and states are counted down to −12 eV. A shell may have gaps between its marks, so its centre is a mean and needn't be a level. Weight in a distant band can pull a mark far out, and the centre too.", "Densities of states are of both spins, and are converged to about 5%, except beside narrow peaks and in dips. Those at the Fermi level are averaged over about 0.1 eV, so beside a steep edge they take in its tail.", "The rest of the states lies in shells that aren't named, such as most elements' outer s, or in no orbital, as between the atoms. Most metals' empty p shells aren't projected on, so their neighbours' counts and shares take in part of that weight.", "The remaining notes are on the crystal's structure and ground state.", "r²SCAN puts the magnetic metals Cr, Fe and Co too low in energy beside many of their compounds, so one that has been made can seem unstable, most of all where that element is among its competing phases.", "r²SCAN can give a metal moments that are too large, or that the real one lacks, and can choose the wrong order."], "values": {"filled_shells": {"Fe 3d": {"electrons_per_atom": 6.8, "centre_eV": -2.34, "lower_mark_eV": -4.5, "upper_mark_eV": -0.7}, "Co 3d": {"electrons_per_atom": 7.8, "centre_eV": -2.49, "lower_mark_eV": -4.5, "upper_mark_eV": -1.0}}, "states_at_the_fermi_level_per_eV_per_atom": 0.7, "mean_states_per_eV_per_atom_in_ranges_from_the_fermi_level": {"−1.5 to 0 eV": 1.47, "−0.3 to 0 eV": 0.8, "0 to 0.3 eV": 0.56, "0 to 1.5 eV": 0.47}, "shares_at_the_fermi_level_percent": {"Fe 3d": 86, "Co 3d": 4, "the rest": 10}, "states_at_the_fermi_level_per_eV_per_atom_of_its_element": {"Fe 3d": 0.65, "Co 3d": 0.4}}, "structure": {"cell": {"a": 5.709}, "sites": [["Fe", "1a", 0, 0, 0], ["Fe", "3c", 0, 0.5, 0.5], ["Fe", "3d", 0.5, 0, 0], ["Fe", "8g", 0.252, 0.252, 0.252], ["Co", "1b", 0.5, 0.5, 0.5]], "relaxed_in": "r²SCAN", "starting_structure": "a calculated one from the Materials Project"}, "ground_state": {"method": "r²SCAN", "program": "our DFT code", "energy_above_hull_meV_per_atom": 3, "magnetic_order": "ferromagnetic"}, "notes_on_the_results": {"notes": ["Within 1.5 eV of the Fermi level the density of states, per eV and atom and averaged over about 0.1 eV, is highest (1.97) at −1.25 eV. It stays above half of that from −2.68 to −0.33 eV, which reaches beyond those 1.5 eV. Within 1.5 eV of the Fermi level it is lowest (0.31) at +0.50 eV."]}, "run_times": {"this_property": ["Our DFT code, r²SCAN single point with density of states (16 atoms, 6×6×6 k-mesh, 12×12×12 k-mesh for the density of states, spin-polarised): 46 s on 16 vCPUs (AMD EPYC)."]}}